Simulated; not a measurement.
{"fragment": "Cp", "formula": "C5H5", "covered_by": "Si*, 18 in the cell, or 15.6 a nm²", "abbreviations": {"Cp": "cyclopentadienyl, C5H5"}, "face": "NiSi₂(111)", "about": "Part of a network of reactions for the thermal atomic layer deposition of NiSi2 on itself. The slab was cut from the crystal at rev-vdW-DF2's lattice (a = 5.437 Å), and is 10.9 Å thick, with its lowest 50% of atoms held and Si outermost. In rev-vdW-DF2 it had the lowest surface energy of 18 endings of 9 low-index faces that aren't polar, each in its smallest cell, at chemical potentials midway between those of the film's equilibria with its two neighbouring solids. In rev-vdW-DF2's tests of this slab with Cl, CO and an adatom, a finer k-mesh than the energies' moved an energy of adsorption by up to 0.02 eV (2.5%), a wider cell (where the site was the same) by 0.009 eV (1.1%), and more held layers by 0.01 eV (1.2%), where the percentages are of those energies' mean size.", "method": "Plane-wave PAW DFT in our DFT code. rev-vdW-DF2 made the structures and vibrations, from starts that learned potentials proposed, and r²SCAN+rVV10, optB88-vdW and RPBE are single points on those structures. optB88-vdW is close kin to rev-vdW-DF2, so their agreement shows little. RPBE has no dispersion, so it binds large fragments too weakly, to the slab and to each other. A star marks what is adsorbed. Energies are electronic, with no zero-point energy unless they say so. PET-MAD ran with D3 dispersion. The slab is Ni36Si72, with its lowest 54 atoms held, in a cell of 1.15 nm² by 30 Å, with a dipole correction. Its k-mesh is 2×2 shifted for structures and 3×3 shifted for energies, which are extrapolated from a Gaussian smearing of 0.2 eV. Each energy had a search for lower electronic states. rev-vdW-DF2's also tested for a magnet, and the other methods have spin only where it found one. In a bond or a structure the slab's atoms are marked (s) and the layer's (l), and z is from the slab's highest atom under the layer alone. Atoms count as bonded within 1.22 times the sum of their covalent radii plus 0.1 Å, and hollows of different stacking aren't told apart. Wavenumbers are with the slab held still, so by the reduced mass the stretch of a bond to one of its atoms is too low, by up to about half where that atom is much the lighter. The layer is held still too, so the stretch of a heavy atom's bond to one of its light atoms can be several times too low. The layer serves as the surface. Its atoms stay near their places in the lowest arrangement found in which all touch the slab, and none of the slab's moves by over about 1.8 Å. Each energy is taken against that layer alone. Whatever the equation names is added to the whole layer. Whether such a layer would form, or last at a process's temperature, isn't tested here.", "the_layer_alone_in_rev-vdW-DF2": {"copies_by_their_bonds": {"Si to 1 Ni and 3 Si": 9, "Si to 1 Si": 9}, "contacts_of_bonding_length_between_copies": {"Si–Si": 27}}, "known_errors": ["Against 9 binding energies of H, O and small molecules on Ru, Rh and Ir, derived from measurements, the mean absolute error was 0.33 eV (29% of the mean size) in rev-vdW-DF2, 0.49 (43%) in r²SCAN+rVV10, 0.33 (29%) in optB88-vdW and 0.29 (25%) in RPBE. In rev-vdW-DF2, all of them were too strong. RPBE's error is mostly that of NH₃ and two alkanes, which it binds too weakly or not at all. In rev-vdW-DF2, 7 differences between them of over 0.2 eV (0.61 on average) were 25% off, and 100% had the right sign. So rev-vdW-DF2 missed our pass mark (0.2 eV and 25%, with differences under 50% off and 85% right in sign). Trends between faces are barely tested. No measured case had a halogen, a precursor or a large ligand, or was on Mo or a compound.", "That check is of clean faces. Among spectators only two values were checked, water's binding among O on Ru and CO's barrier to burning among O on Rh (with 0.44 of a layer, against the measured 0.5), and the mean absolute error was 0.18 eV (20% of the mean size) in rev-vdW-DF2, 0.33 (37%) in r²SCAN+rVV10, 0.18 (21%) in optB88-vdW and 0.27 (30%) in RPBE. These are too few for a pass.", "A lower arrangement may exist. A fragment that is no step's reactant has seldom had such a start.", "Of 161 random states and tops on covered faces, a search twice as long from another seed found one lower by over 0.1 eV for 29 (18%), by 1.12 eV at most, and only a higher one for 25. It found one for 1 of the 2 that had none.", "In 14 random cases with no spin in the narrower cells, VASP's r²SCAN+rVV10 gave the saddles' heights over their two ends within 0.008 eV of this program's on average (1.0% of their mean size), and 0.04 eV at worst."], "search": "The learned potential PET-MAD relaxed 112 starts, and then 96 changes to the lowest. Another learned potential relaxed the lowest again, with more starts. DFT relaxed 3 of the proposed structures.", "reaction": "5 CH4(g) → (Cp)* + 7.5 H2(g)", "its_energy_eV": {"covered": {"rev-vdW-DF2": 4.86, "r²SCAN+rVV10": 5.51, "optB88-vdW": 4.58, "RPBE": 6.17, "range": "1.59 eV, 30% of their mean size (0.93 eV without RPBE)", "signs": "agree"}, "clean": {"rev-vdW-DF2": 5.19, "r²SCAN+rVV10": 5.86, "optB88-vdW": 5.1, "RPBE": 6.52}}, "rise_from_the_clean_face_eV": {"rev-vdW-DF2": -0.33, "r²SCAN+rVV10": -0.35, "optB88-vdW": -0.52, "RPBE": -0.35, "range": "0.19 eV, 49% of their mean size (0.19 eV without RPBE)", "signs": "agree"}, "in_rev-vdW-DF2": {"bonded": "C to 1 Si", "bonded_on_the_clean_face": "C to 1 Si", "bonds_to_the_slab_Å": {"C3–Si(l)": [1.95]}, "own_bonds_Å": {"C1–C3": 1.48, "C3–C5": 1.48, "C5–C7": 1.37, "C1–C9": 1.37, "C7–C9": 1.45}, "bader_charge_e": -0.59, "bader_charges_e": {"C1": -0.07, "C3": -0.59, "C5": -0.07, "C7": -0.04, "C9": -0.04}, "work_function_eV": {"the_layer_alone": 4.77, "with_it": 4.34}, "structure_Å": "C1 0.00 0.00 5.22; H2 1.03 -0.34 5.15; C3 -1.18 -0.86 4.97; H4 -1.19 -1.88 5.40; C5 -2.35 0.03 5.22; H6 -3.39 -0.29 5.15; C7 -1.88 1.29 5.47; H8 -2.50 2.17 5.62; C9 -0.44 1.27 5.46; H10 0.20 2.15 5.62; Si(l) -1.19 -1.04 3.04"}, "notes_on_the_results": {"doubts": ["(Cp)* moves an atom of the slab or the layer by 1.37 Å, so it doesn't simply lie on the face as that was cut."]}, "run_times": ["a search for a fragment's layers with the learned potential PET-MAD (129 atoms): 3,088 s on 16 vCPUs (AMD EPYC).", "anneals by molecular dynamics, and relaxations with a learned potential, and not DFT (126 atoms): 99 s on one shared H100.", "relaxations with a learned potential, and not DFT, 2 runs (126 to 136 atoms): 1 to 16 s each on one shared H100.", "rev-vdW-DF2 relaxation of a slab in our DFT code, 5 runs (126 to 136 atoms): 60 to 353 s each on 16 vCPUs (AMD EPYC, Intel Xeon).", "rev-vdW-DF2 single point on a slab in our DFT code, with a search for lower electronic states, 4 runs (126 to 136 atoms): 62 to 561 s each on 16 vCPUs (AMD EPYC, Intel Xeon).", "a search for a fragment's poses with the learned potential PET-MAD (136 atoms): 1,606 s on 16 vCPUs (AMD EPYC).", "r²SCAN+rVV10 single point on a slab in our DFT code, with a search for lower electronic states, 2 runs (126 to 136 atoms): 218 to 443 s each on 16 vCPUs (AMD EPYC, Intel Xeon).", "optB88-vdW single point on a slab in our DFT code, with a search for lower electronic states, 2 runs (126 to 136 atoms): 74 to 143 s each on 16 vCPUs (AMD EPYC, Intel Xeon).", "RPBE single point on a slab in our DFT code, with a search for lower electronic states, 2 runs (126 to 136 atoms): 53 to 113 s each on 16 vCPUs (AMD EPYC, Intel Xeon).", "rev-vdW-DF2 force constants of an adsorbate by finite differences in our DFT code, 2 runs (136 atoms): 647 to 757 s each on 16 vCPUs (AMD EPYC, Intel Xeon)."]}